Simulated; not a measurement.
{"formula": "CaSc3Se4", "space_group": "P4/mmm", "property": "Bader charges", "method": {"name": "r²SCAN, with Bader's analysis of the density", "program": "our DFT code", "known_error": "In our tests on over 100 crystals, our DFT code's and VASP's mean charges of an element differed by 0.01 e in the median, and by about 0.3 e at most, in perchlorates, where our DFT code's match a calculation with all the electrons."}, "notes": ["Sites are numbered by element in the order of the structure's list, and are given only where an element's atoms differ by 0.05 e or more.", "A Bader charge is not an oxidation state: in a salt it's usually smaller, and in an alloy it also counts how the atoms share the space.", "Our own script averages the atoms' charges, and gives any maximum of the density on a bond between two like atoms of a non-metal or metalloid to those atoms.", "Electrons between the atoms, as in an electride, count as an atom's unless the density has a maximum there."], "structure": {"cell": {"a": 3.94, "c": 11.151}, "sites": [["Ca", "1a", 0, 0, 0], ["Sc", "1b", 0, 0, 0.5], ["Sc", "2h", 0.5, 0.5, 0.261], ["Se", "1c", 0.5, 0.5, 0], ["Se", "1d", 0.5, 0.5, 0.5], ["Se", "2g", 0, 0, 0.2565]], "relaxed_in": "r²SCAN", "starting_structure": "a calculated one from the Open Quantum Materials Database"}, "values": {"mean_charges_e": {"Ca": 1.42, "Sc": 1.59, "Se": -1.55}, "charges_of_unlike_sites_e": {"Se1": -1.48, "Se2": -1.61, "Se3": -1.56}, "mean_basin_volumes_Å3": {"Ca": 12.5, "Sc": 12.0, "Se": 31.1}}, "ground_state": {"method": "r²SCAN", "program": "our DFT code", "energy_above_hull_meV_per_atom": 69, "magnetic_order": "none"}, "run_times": {"this_property": ["Our DFT code, r²SCAN single point with Bader charges (8 atoms, 486 k-points): 33 s on 4 vCPUs (Intel Xeon)."]}}